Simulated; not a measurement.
{"series": "Fluorite oxides with 2 Y on cation sites, 1 Si on cation sites and 1 anion vacancy, in a cell of 32 formula units, stress-free", "what_changes": "the host", "about": "These values are gathered from the members' own records, and the series may have further members that aren't given here. A pair of members is compared in the methods that have both. The methods disagree on it if two put it in opposite orders, each by more than any stated margin, and it's otherwise too close to tell if one is within that margin. Signs are counted likewise. A percentage is null where the mean size is within the margin. Agreement between methods doesn't show that they're right.", "quantities": [{"quantity": "the monoclinic (P2₁/c) phase's energy over the polar phase's, in meV per formula unit", "methods_and_checks": ["DFT, from structures that the learned potential PET-MAD proposed. Each semilocal functional has its own relaxations, and any other method is a single point on those of r²SCAN+rVV10. The nearest checks against measurements follow, for r²SCAN+rVV10. The tetragonal phase's energy over the monoclinic's at 0 K, against the heats of that change in hot HfO2 and ZrO2: 28% too high on 2 values (mark 30%); the change is 98% off. This missed our marks. Whether the dopants with which one lab found a high remanent polarisation (Y, La, Sr, Ba, Nd, Sm and Er) favour polar over monoclinic HfO2, at 6.25%, more than those with a low one (Al, Ga, In, Mg, Co and Ni): 42 of 42 pairs go the right way. This met our marks. The order within either group wasn't tested. Which way HfO2's phases move with more Y, Sr, Ba, Mg or Ce, against experiment: 5 of 6 go the right way. This met our marks. The wrong one is Mg's."], "members": [{"member": "HfO2", "r²SCAN+rVV10": -31.5, "r²SCAN": -49.3, "PBEsol": -47.5, "LDA": -35.0, "HSE06": -59.0}, {"member": "ZrO2", "r²SCAN+rVV10": -20.7, "r²SCAN": -38.0, "PBEsol": -38.7, "LDA": -23.4, "HSE06": -53.5}], "agreement": {"margin": 2.0, "all methods": {"on_each_member's_sign": {"agree": 2, "disagree": 0}, "on_each_pair's_order": {"agree": 1, "disagree": 0}}, "r²SCAN against r²SCAN+rVV10": {"on_each_member's_sign": {"agree": 2, "disagree": 0}, "on_each_pair's_order": {"agree": 1, "disagree": 0}, "mean_difference": -17.5, "mean_absolute_difference_as_percent_of_the_mean_size": 67.2, "mean_absolute_difference_in_changes_between_members_as_percent_of_their_mean_size": 4.6}, "PBEsol against r²SCAN+rVV10": {"on_each_member's_sign": {"agree": 2, "disagree": 0}, "on_each_pair's_order": {"agree": 1, "disagree": 0}, "mean_difference": -17.0, "mean_absolute_difference_as_percent_of_the_mean_size": 65.1, "mean_absolute_difference_in_changes_between_members_as_percent_of_their_mean_size": 18.5}, "LDA against r²SCAN+rVV10": {"on_each_member's_sign": {"agree": 2, "disagree": 0}, "on_each_pair's_order": {"agree": 1, "disagree": 0}, "mean_difference": -3.1, "mean_absolute_difference_as_percent_of_the_mean_size": 11.9, "mean_absolute_difference_in_changes_between_members_as_percent_of_their_mean_size": 7.4}, "HSE06 against r²SCAN+rVV10": {"on_each_member's_sign": {"agree": 2, "disagree": 0}, "on_each_pair's_order": {"agree": 1, "disagree": 0}, "mean_difference": -30.1, "mean_absolute_difference_as_percent_of_the_mean_size": 115.5, "mean_absolute_difference_in_changes_between_members_as_percent_of_their_mean_size": 49.1}}}, {"quantity": "the tetragonal (P4₂/nmc) phase's energy over the polar phase's, in meV per formula unit", "methods_and_checks": ["DFT, from structures that the learned potential PET-MAD proposed. Each semilocal functional has its own relaxations, and any other method is a single point on those of r²SCAN+rVV10. The nearest checks against measurements follow, for r²SCAN+rVV10. The tetragonal phase's energy over the monoclinic's at 0 K, against the heats of that change in hot HfO2 and ZrO2: 28% too high on 2 values (mark 30%); the change is 98% off. This missed our marks. Whether the dopants with which one lab found a high remanent polarisation (Y, La, Sr, Ba, Nd, Sm and Er) favour polar over monoclinic HfO2, at 6.25%, more than those with a low one (Al, Ga, In, Mg, Co and Ni): 42 of 42 pairs go the right way. This met our marks. The order within either group wasn't tested. Which way HfO2's phases move with more Y, Sr, Ba, Mg or Ce, against experiment: 5 of 6 go the right way. This met our marks. The wrong one is Mg's."], "members": [{"member": "HfO2", "note": "Its own record lists a doubt. Of the Hf and Zr that could have eight bonds in the tetragonal cell, fewer keep them in r²SCAN (43%) than in r²SCAN+rVV10 (91%). So that cell has distorted there, and part of the difference between the functionals is one of structure.", "r²SCAN+rVV10": 2.7, "PBEsol": 2.7, "LDA": -9.6, "HSE06": 5.6}, {"member": "ZrO2", "r²SCAN+rVV10": -30.9, "r²SCAN": -27.3, "PBEsol": -28.3, "LDA": -45.6, "HSE06": -27.5}]}, {"quantity": "the polar phase's gap, in eV", "methods_and_checks": ["DFT, from structures that the learned potential PET-MAD proposed. Each semilocal functional has its own relaxations, and any other method is a single point on those of r²SCAN+rVV10. The gap counts a defect's level. The nearest checks against measurements follow. The HSE06 gap, against a film of Hf0.5Zr0.5O2: 6% too high on 1 value (mark 10%). This met our marks."], "members": [{"member": "HfO2", "r²SCAN+rVV10": 4.47, "r²SCAN": 4.52, "PBEsol": 3.94, "LDA": 3.9, "HSE06": 5.59}, {"member": "ZrO2", "r²SCAN+rVV10": 4.1, "r²SCAN": 4.13, "PBEsol": 3.63, "LDA": 3.63, "HSE06": 5.21}], "agreement": {"margin": 0.03, "all methods": {"on_each_member's_sign": {"agree": 2, "disagree": 0}, "on_each_pair's_order": {"agree": 1, "disagree": 0}}, "r²SCAN against r²SCAN+rVV10": {"on_each_member's_sign": {"agree": 2, "disagree": 0}, "on_each_pair's_order": {"agree": 1, "disagree": 0}, "mean_difference": 0.04, "mean_absolute_difference_as_percent_of_the_mean_size": 0.9, "mean_absolute_difference_in_changes_between_members_as_percent_of_their_mean_size": 5.4}, "PBEsol against r²SCAN+rVV10": {"on_each_member's_sign": {"agree": 2, "disagree": 0}, "on_each_pair's_order": {"agree": 1, "disagree": 0}, "mean_difference": -0.5, "mean_absolute_difference_as_percent_of_the_mean_size": 11.7, "mean_absolute_difference_in_changes_between_members_as_percent_of_their_mean_size": 16.2}, "LDA against r²SCAN+rVV10": {"on_each_member's_sign": {"agree": 2, "disagree": 0}, "on_each_pair's_order": {"agree": 1, "disagree": 0}, "mean_difference": -0.52, "mean_absolute_difference_as_percent_of_the_mean_size": 12.1, "mean_absolute_difference_in_changes_between_members_as_percent_of_their_mean_size": 27.0}, "HSE06 against r²SCAN+rVV10": {"on_each_member's_sign": {"agree": 2, "disagree": 0}, "on_each_pair's_order": {"agree": 1, "disagree": 0}, "mean_difference": 1.12, "mean_absolute_difference_as_percent_of_the_mean_size": 26.0, "mean_absolute_difference_in_changes_between_members_as_percent_of_their_mean_size": 2.7}}}, {"quantity": "the barrier to uniform reversal by the tetragonal structure, in meV per formula unit", "methods_and_checks": ["DFT, from structures that the learned potential PET-MAD proposed. Each semilocal functional has its own relaxations, and any other method is a single point on those of r²SCAN+rVV10. A barrier is its top over the starting state, so it leaves out the larger climb from any lower structure on the way. Barriers have no measured values. The nearest checks against measurements follow, for r²SCAN+rVV10. The steepest slope of a uniform reversal's energy against its polarisation, on the route where it's least, against the coercive fields along c of (111) HfO2 films with Ce, Y or Zr: 7.7 times as large on 5 values (mark 50%). This missed our marks. Films switch by nuclei and moving walls."], "members": [{"member": "HfO2", "r²SCAN+rVV10": 58.2, "r²SCAN": 56.9, "PBEsol": 55.3, "LDA": 53.4, "HSE06": 56.2}, {"member": "ZrO2", "r²SCAN+rVV10": 40.4, "r²SCAN": 40.2, "PBEsol": 38.2, "LDA": 35.1, "HSE06": 40.2}], "agreement": {"margin": 2.0, "all methods": {"on_each_member's_sign": {"agree": 2, "disagree": 0}, "on_each_pair's_order": {"agree": 1, "disagree": 0}}, "r²SCAN against r²SCAN+rVV10": {"on_each_member's_sign": {"agree": 2, "disagree": 0}, "on_each_pair's_order": {"agree": 1, "disagree": 0}, "mean_difference": -0.75, "mean_absolute_difference_as_percent_of_the_mean_size": 1.5, "mean_absolute_difference_in_changes_between_members_as_percent_of_their_mean_size": 6.2}, "PBEsol against r²SCAN+rVV10": {"on_each_member's_sign": {"agree": 2, "disagree": 0}, "on_each_pair's_order": {"agree": 1, "disagree": 0}, "mean_difference": -2.55, "mean_absolute_difference_as_percent_of_the_mean_size": 5.2, "mean_absolute_difference_in_changes_between_members_as_percent_of_their_mean_size": 3.9}, "LDA against r²SCAN+rVV10": {"on_each_member's_sign": {"agree": 2, "disagree": 0}, "on_each_pair's_order": {"agree": 1, "disagree": 0}, "mean_difference": -5.05, "mean_absolute_difference_as_percent_of_the_mean_size": 10.2, "mean_absolute_difference_in_changes_between_members_as_percent_of_their_mean_size": 2.8}, "HSE06 against r²SCAN+rVV10": {"on_each_member's_sign": {"agree": 2, "disagree": 0}, "on_each_pair's_order": {"agree": 1, "disagree": 0}, "mean_difference": -1.1, "mean_absolute_difference_as_percent_of_the_mean_size": 2.2, "mean_absolute_difference_in_changes_between_members_as_percent_of_their_mean_size": 10.1}}}, {"quantity": "the barrier to uniform reversal across the cation planes, in meV per formula unit", "methods_and_checks": ["DFT, from structures that the learned potential PET-MAD proposed. Each semilocal functional has its own relaxations, and any other method is a single point on those of r²SCAN+rVV10. A barrier is its top over the starting state, so it leaves out the larger climb from any lower structure on the way. Barriers have no measured values. The nearest checks against measurements follow, for r²SCAN+rVV10. The steepest slope of a uniform reversal's energy against its polarisation, on the route where it's least, against the coercive fields along c of (111) HfO2 films with Ce, Y or Zr: 7.7 times as large on 5 values (mark 50%). This missed our marks. Films switch by nuclei and moving walls."], "members": [{"member": "HfO2", "r²SCAN+rVV10": 150.7, "r²SCAN": 164.1, "PBEsol": 147.5, "LDA": 142.1, "HSE06": 179.6}, {"member": "ZrO2", "r²SCAN+rVV10": 124.5, "r²SCAN": 137.0, "PBEsol": 123.2, "LDA": 119.2, "HSE06": 155.4}], "agreement": {"margin": 2.0, "all methods": {"on_each_member's_sign": {"agree": 2, "disagree": 0}, "on_each_pair's_order": {"agree": 1, "disagree": 0}}, "r²SCAN against r²SCAN+rVV10": {"on_each_member's_sign": {"agree": 2, "disagree": 0}, "on_each_pair's_order": {"agree": 1, "disagree": 0}, "mean_difference": 13.0, "mean_absolute_difference_as_percent_of_the_mean_size": 9.4, "mean_absolute_difference_in_changes_between_members_as_percent_of_their_mean_size": 3.4}, "PBEsol against r²SCAN+rVV10": {"on_each_member's_sign": {"agree": 2, "disagree": 0}, "on_each_pair's_order": {"agree": 1, "disagree": 0}, "mean_difference": -2.25, "mean_absolute_difference_as_percent_of_the_mean_size": 1.6, "mean_absolute_difference_in_changes_between_members_as_percent_of_their_mean_size": 7.3}, "LDA against r²SCAN+rVV10": {"on_each_member's_sign": {"agree": 2, "disagree": 0}, "on_each_pair's_order": {"agree": 1, "disagree": 0}, "mean_difference": -6.95, "mean_absolute_difference_as_percent_of_the_mean_size": 5.1, "mean_absolute_difference_in_changes_between_members_as_percent_of_their_mean_size": 12.6}, "HSE06 against r²SCAN+rVV10": {"on_each_member's_sign": {"agree": 2, "disagree": 0}, "on_each_pair's_order": {"agree": 1, "disagree": 0}, "mean_difference": 29.9, "mean_absolute_difference_as_percent_of_the_mean_size": 21.7, "mean_absolute_difference_in_changes_between_members_as_percent_of_their_mean_size": 7.6}}}, {"quantity": "the barrier on the lowest free path found, in meV per formula unit", "methods_and_checks": ["DFT, from structures that the learned potential PET-MAD proposed. Each semilocal functional has its own relaxations, and any other method is a single point on those of r²SCAN+rVV10. A barrier is its top over the starting state, so it leaves out the larger climb from any lower structure on the way. On a free path the rows of atoms needn't reverse in step, so its barrier depends on the cell's size. The main method is r²SCAN+rVV10. The other methods have only the saddle that is highest in the main one. Barriers have no measured values. The nearest checks against measurements follow, for r²SCAN+rVV10. The steepest slope of a uniform reversal's energy against its polarisation, on the route where it's least, against the coercive fields along c of (111) HfO2 films with Ce, Y or Zr: 7.7 times as large on 5 values (mark 50%). This missed our marks. Films switch by nuclei and moving walls."], "members": [{"member": "HfO2", "note": "The free path began as the route with the layers changing roles. Its own record lists a doubt. On the route with the layers changing roles, in r²SCAN+rVV10, r²SCAN, PBEsol and LDA, an atom ends on another site than its own, as when it fills a vacancy. That hop is part of the route's energies and of the charge that it moves. r²SCAN+rVV10 found no saddle near the free path's top, which was only relaxed across PET-MAD's path, and wasn't relaxed in other functionals. The free path's top lies at 2.25 eV a cell in PET-MAD and 1.05 in r²SCAN+rVV10, where an atom has moved 0.77 Å from the path. So the search is a poor guide here, and it wasn't tested that this saddle still joins the two states.", "HSE06": 26.1}, {"member": "ZrO2", "note": "Its rows are in step at its top. Not every route had a reversed state to search towards.", "r²SCAN+rVV10": 38.7, "r²SCAN": 38.8, "PBEsol": 33.9, "HSE06": 38.4}]}, {"quantity": "the polarisation that reverses by the tetragonal structure, in μC/cm²", "methods_and_checks": ["DFT, from structures that the learned potential PET-MAD proposed. Each semilocal functional has its own relaxations, and any other method is a single point on those of r²SCAN+rVV10. The nearest checks against measurements follow, for r²SCAN+rVV10. The polarisation by the tetragonal route, against spontaneous ones inferred from Y-doped HfO2 films: 12% off on 3 values (mark 20%). This met our marks. That polarisation, against √3 times the remanent one of (111) HfO2 films with Ce, Y or Zr: 2.1 times as large on 5 values (mark 20%); the changes are 46% off; 2 of 2 go the right way. This missed our marks. A remanent value counts only the part of a film that is polar and switches."], "members": [{"member": "HfO2", "r²SCAN+rVV10": 45.3, "r²SCAN": 43.8, "PBEsol": 46.2, "LDA": 48.3}, {"member": "ZrO2", "r²SCAN+rVV10": 41.4, "r²SCAN": 40.0, "PBEsol": 43.2, "LDA": 43.7}], "agreement": {"margin": 0.3, "all methods": {"on_each_member's_sign": {"agree": 2, "disagree": 0}, "on_each_pair's_order": {"agree": 1, "disagree": 0}}, "r²SCAN against r²SCAN+rVV10": {"on_each_member's_sign": {"agree": 2, "disagree": 0}, "on_each_pair's_order": {"agree": 1, "disagree": 0}, "mean_difference": -1.45, "mean_absolute_difference_as_percent_of_the_mean_size": 3.3, "mean_absolute_difference_in_changes_between_members_as_percent_of_their_mean_size": 2.6}, "PBEsol against r²SCAN+rVV10": {"on_each_member's_sign": {"agree": 2, "disagree": 0}, "on_each_pair's_order": {"agree": 1, "disagree": 0}, "mean_difference": 1.35, "mean_absolute_difference_as_percent_of_the_mean_size": 3.1, "mean_absolute_difference_in_changes_between_members_as_percent_of_their_mean_size": 23.1}, "LDA against r²SCAN+rVV10": {"on_each_member's_sign": {"agree": 2, "disagree": 0}, "on_each_pair's_order": {"agree": 1, "disagree": 0}, "mean_difference": 2.65, "mean_absolute_difference_as_percent_of_the_mean_size": 6.1, "mean_absolute_difference_in_changes_between_members_as_percent_of_their_mean_size": 17.9}}}, {"quantity": "the polarisation that reverses across the cation planes, in μC/cm²", "methods_and_checks": ["DFT, from structures that the learned potential PET-MAD proposed. Each semilocal functional has its own relaxations, and any other method is a single point on those of r²SCAN+rVV10. The nearest checks against measurements follow, for r²SCAN+rVV10. The polarisation by the tetragonal route, against spontaneous ones inferred from Y-doped HfO2 films: 12% off on 3 values (mark 20%). This met our marks. That polarisation, against √3 times the remanent one of (111) HfO2 films with Ce, Y or Zr: 2.1 times as large on 5 values (mark 20%); the changes are 46% off; 2 of 2 go the right way. This missed our marks. A remanent value counts only the part of a film that is polar and switches."], "members": [{"member": "HfO2", "r²SCAN+rVV10": 71.1, "r²SCAN": 71.7, "PBEsol": 70.4, "LDA": 70.3}, {"member": "ZrO2", "r²SCAN+rVV10": 71.5, "r²SCAN": 72.2, "PBEsol": 70.9, "LDA": 71.8}], "agreement": {"margin": 0.3, "all methods": {"on_each_member's_sign": {"agree": 2, "disagree": 0}, "on_each_pair's_order": {"agree": 1, "disagree": 0}}, "r²SCAN against r²SCAN+rVV10": {"on_each_member's_sign": {"agree": 2, "disagree": 0}, "on_each_pair's_order": {"agree": 1, "disagree": 0}, "mean_difference": 0.65, "mean_absolute_difference_as_percent_of_the_mean_size": 0.9, "mean_absolute_difference_in_changes_between_members_as_percent_of_their_mean_size": 25.0}, "PBEsol against r²SCAN+rVV10": {"on_each_member's_sign": {"agree": 2, "disagree": 0}, "on_each_pair's_order": {"agree": 1, "disagree": 0}, "mean_difference": -0.65, "mean_absolute_difference_as_percent_of_the_mean_size": 0.9, "mean_absolute_difference_in_changes_between_members_as_percent_of_their_mean_size": 25.0}, "LDA against r²SCAN+rVV10": {"on_each_member's_sign": {"agree": 2, "disagree": 0}, "on_each_pair's_order": {"agree": 1, "disagree": 0}, "mean_difference": -0.25, "mean_absolute_difference_as_percent_of_the_mean_size": 0.8, "mean_absolute_difference_in_changes_between_members_as_percent_of_their_mean_size": 275.0}}}]}